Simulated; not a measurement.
{"formula": "Zr3Te2S4", "space_group": "P3m1", "property": "Bader charges", "method": {"name": "r²SCAN+rVV10, with Bader's analysis of the density", "program": "our DFT code", "known_error": "In our tests on over 100 crystals, our DFT code's and VASP's mean charges of an element differed by 0.01 e in the median, and by about 0.3 e at most, in perchlorates, where our DFT code's match a calculation with all the electrons."}, "notes": ["Sites are numbered by element in the order of the structure's list, and are given only where an element's atoms differ by 0.05 e or more.", "A Bader charge is not an oxidation state: in a salt it's usually smaller, and in an alloy it also counts how the atoms share the space.", "Our own script averages the atoms' charges, and gives any maximum of the density on a bond between two like atoms of a non-metal or metalloid to those atoms.", "Electrons between the atoms, as in an electride, count as an atom's unless the density has a maximum there.", "The values leave out spin–orbit coupling."], "caution": "The crystal's structure or ground state is in some doubt; see the notes after the results.", "values": {"mean_charges_e": {"Zr": 2.03, "Te": -0.79, "S": -1.13}, "charges_of_unlike_sites_e": {"Zr1": 2.21, "Zr2": 1.94, "Zr3": 1.94}, "mean_basin_volumes_Å3": {"Zr": 13.2, "Te": 36.7, "S": 29.1}}, "structure": {"cell": {"a": 3.773, "c": 18.615}, "sites": [["Zr", "1a", 0, 0, 0], ["Zr", "1a", 0, 0, 0.3061], ["Zr", "1a", 0, 0, 0.6511], ["Te", "1b", "1/3", "2/3", 0.4095], ["Te", "1b", "1/3", "2/3", 0.7543], ["S", "1b", "1/3", "2/3", 0.0751], ["S", "1c", "2/3", "1/3", 0.2356], ["S", "1c", "2/3", "1/3", 0.5801], ["S", "1c", "2/3", "1/3", 0.9246]], "relaxed_in": "r²SCAN+rVV10", "starting_structure": "a calculated one, made by putting other elements into a structure from the Materials Project or the Crystallography Open Database and relaxing it with the learned potential PET-OMat"}, "ground_state": {"method": "r²SCAN+rVV10", "program": "our DFT code", "energy_above_hull_meV_per_atom": 14, "magnetic_order": "none"}, "notes_on_the_results": {"notes": ["The remaining notes are on the crystal's structure and ground state.", "The ground state's bands, in r²SCAN+rVV10, touch or overlap only slightly, and that functional can close a real gap.", "Spin–orbit coupling takes the ground state's density of states at the Fermi level from 0.12 to 0.15 per eV per atom."]}, "run_times": {"this_property": ["Our DFT code, r²SCAN+rVV10 single point with Bader charges (9 atoms, 441 k-points): 43 s on 4 vCPUs (AMD EPYC)."]}}